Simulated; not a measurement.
{"formula": "Sr6InGe2", "space_group": "Immm", "property": "magnetic ground state among collinear orders", "method": {"name": "r²SCAN", "program": "dft", "known_error": "On metals with no moment on V to Ni or in an f shell in our tests, it told rightly whether a magnet has a net moment or is an antiferromagnet in 4 of 7, gave moments to 7 of 18 that have no magnetic order, and made weak magnets' moments several times too large. Its competing phases and elements may have used any of our builds. Put on one zero, their energies agreed within 0.13 meV per atom in nine of ten, but about one magnetic run in fifty ended in another state."}, "notes": ["The moments are spins alone, and a site's is that within a sphere whose radius is about 0.4 of its atom's shortest bond.", "A label such as Sr1 counts that element's sites, in the structure's order."], "caution": "Some of these results are doubtful; see the notes after them.", "values": {"magnetic_order": "antiferromagnetic", "kind_of_order_is_decided_in_this_method": true, "net_moment_μB_per_formula_unit": 0.0, "site_moments_μB": {"Sr1": [0.06, -0.06, 0.0], "Sr2": [0.04, -0.04], "Sr3": [0.04, -0.04, 0.0], "In1": [0.08, -0.08], "In2": [0.13, -0.13]}, "list_of_orders": [{"order": "the ground state's order (spins opposed in half of the In1–In2 pairs at 5.77 Å and half at 7.57 Å)", "energy_meV_per_magnetic_atom": -33}, {"order": "parallel spins", "energy_meV_per_magnetic_atom": 0}, {"order": "spins opposed in none of the In1–In2 pairs at 5.77 Å and half at 7.57 Å", "energy_meV_per_magnetic_atom": 80}, {"order": "no moments", "energy_meV_per_magnetic_atom": 226}]}, "structure": {"cell": {"a": 10.593, "b": 10.879, "c": 11.507}, "sites": [["Sr", "8l", 0, 0.1955, 0.2454], ["Sr", "8m", 0.3185, 0, 0.3351], ["Sr", "8n", 0.2817, 0.1779, 0], ["In", "2a", 0, 0, 0], ["In", "2c", 0.5, 0.5, 0], ["Ge", "4g", 0, 0.3291, 0], ["Ge", "4j", 0.5, 0, 0.1136]], "relaxed_in": "r²SCAN", "starting_structure": "a calculated one from the Alexandria database"}, "ground_state": {"method": "r²SCAN", "program": "dft", "energy_above_hull_meV_per_atom": 60}, "notes_on_the_results": {"notes": ["By their coarse meshes of k-points, the list's energies can be several meV off.", "Spins are opposed in half of the In1–In2 pairs at 5.75 Å and in half at 7.59 Å. The spins form (101) layers 3.9 Å apart, two up and two down. DFT often gives a metal weak moments that the real one lacks, so this one's may not be real.", "This is the lowest state found from nine collinear starts. The list's distances and energies, per In, are from rougher runs with fewer k-points, on the structure relaxed from parallel spins. With the two compared states relaxed and with the full k-points, this state lies 33 meV per In below parallel spins. Most of the moment lies outside the spheres of the atoms that count as magnetic, so these energies aren't couplings between those atoms' spins.", "In its magnetic order, a distortion strains the crystal by up to 0.3% and shifts atoms by up to 0.03 Å, which is averaged out in the structure that is given."]}}